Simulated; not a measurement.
{"formula": "Y3Al5O12", "space_group": "Ia-3d", "property": "point defect", "of": {"defect": "W on Y's site"}, "method": {"name": "r²SCAN supercell at one k-point, searched from several starting structures in PBEsol, relaxed in VASP, given its energies by single points in our DFT code, corrected for its size, and set against HSE06's band edges, with VASP's changes of energy in a larger supercell of 160 atoms", "program": "VASP 6.6.1 for the supercells' structures, with our DFT code for their energies, our DFT code for the band edges and the permittivity, and pydefect 0.10.1 for the correction", "known_error": "Twenty-nine levels of Ti to Cu, nearly all in tetrahedral semiconductors, were 0.2 eV from measured ones on average, but both in gaps of over 3.5 eV were 0.8 too high; formation energies were 0.5 eV off for Schottky and Frenkel pairs, nearly all in halides, and a like calculation of neutral oxygen vacancies was 0.8 eV off; those tests had no larger supercell and no 4d or 5d guest. All those tests but the oxygen vacancies' had VASP's energies for the supercells, and not our DFT code's. The cells weren't relaxed again in our DFT code, which would usually change the energies only slightly. A capture's relaxation and emission peak are more sensitive to that."}, "notes": ["Where W has a partly filled d or f shell, its levels are less sure, since r²SCAN misplaces such a shell.", "Spin–orbit coupling is left out, though it is strong in the 5d shell of W, so any level or spin that involves that shell is less sure.", "The remaining notes are on the crystal's structure and ground state.", "The gap in r²SCAN is typically 20 to 30% too narrow, by our tests."], "structure": {"cell": {"a": 12.01}, "sites": [["Y", "24c", 0.125, 0, 0.25], ["Al", "16a", 0, 0, 0], ["Al", "24d", 0.375, 0, 0.25], ["O", "96h", 0.0307, 0.0504, 0.6489]], "relaxed_in": "r²SCAN", "starting_structure": "a measured one from the Crystallography Open Database"}, "values": {"host_band_gap_eV": 6.25, "stable_charges": [3, 2, 1, 0, -1], "transition_levels": [{"charges": "+3/+2", "above_valence_band_eV": 1.69, "below_conduction_band_eV": 4.56}, {"charges": "+2/+1", "above_valence_band_eV": 3.06, "below_conduction_band_eV": 3.19}, {"charges": "+1/0", "above_valence_band_eV": 4.77, "below_conduction_band_eV": 1.49}, {"charges": "0/-1", "above_valence_band_eV": 5.96, "below_conduction_band_eV": 0.3}], "formation_energy_with_fermi_level_at_valence_band_top_eV": {"+3": -6.2, "+2": -4.51, "+1": -1.45, "0": 3.32, "-1": 9.28}, "formation_energy_with_fermi_level_in_mid_gap_eV": 1.68, "growth_for_these_energies": {"favours_the_defect": "most", "chemical_potentials_from_elements_at_0_K_eV": {"W": 0.0, "Y": -5.18}, "in_equilibrium_with": ["elemental W", "solid Al₂O₃ from the Materials Project", "solid Y₂WO₆ from the Materials Project"]}, "unpaired_electrons": {"+3": 0, "+2": 1, "+1": 2, "0": 1, "-1": 0}, "capture_of_a_carrier": {"charge_before": 2, "captures": "electron", "zero_phonon_line_eV": 3.2, "relaxation_energy_eV": 1.2, "mean_phonon_energy_meV": 69, "huang_rhys_factor": 17.5, "classical_barrier_to_nonradiative_capture_eV": 0.83, "emission_peak_if_radiative_eV": 1.99, "emission_width_at_300_K_eV": 0.73}}, "ground_state": {"method": "r²SCAN", "program": "our DFT code", "energy_above_hull_meV_per_atom": 0, "magnetic_order": "none"}, "notes_on_the_results": {"notes": ["Charges from +3 to −1 were calculated, in a supercell of 80 atoms whose images lie 10.4 Å apart. There, at one mean-value k-point, away from Γ, VASP relaxed 22 defect structures with PBEsol, and then, with r²SCAN, the best at each charge that the defect held. A relaxation stops, often at its first step in the second functional, once it is predicted to gain under 4 meV more in the first or 8 meV in the second, and that gain is counted. One that runs out of steps may have up to 50 meV left. The size correction (after Kumagai and Oba) uses a static permittivity of 11.1.", "Aligned by the mean electrostatic potential, HSE06's valence-band top lies 0.84 eV below r²SCAN's, and its conduction-band bottom 0.31 eV above r²SCAN's, whose gap is 5.11 eV with the supercell's settings. Unless it is said below, a deep level stays put while those edges move, so its depth changes by that edge's shift.", "The formation energies and levels are from single points in our DFT code with r²SCAN, at the same k-point, on the structures that VASP relaxed: the perfect cell's and the defect's at charges of +3, +2, +1, 0 and −1. The elements' energies are our DFT code's too, as the chemical potentials are. The structures, the spins, the orbitals that decide which states count, the changes in the larger supercell and the relaxation that follows a capture are VASP's. So are r²SCAN's own gap and band edges above, and the energy by which the perfect crystal traps a carrier, which therefore compares only roughly with the energies here.", "With r²SCAN, VASP also relaxed the states that are stable or nearly so in a larger supercell, of 160 atoms whose images lie 12.0 Å apart, and corrected them likewise. That changed their energies by −0.11 eV at +3, −0.07 eV at +2, −0.05 eV at +1, −0.03 eV at 0 and −0.04 eV at −1. The results include those changes, while the structures, the relaxation that follows a capture and any other state's energy are the first cell's. Counting from the valence-band top, the first cell alone gave (+3/+2) at 1.65 eV; (+2/+1) at 3.04 eV; (+1/0) at 4.76 eV; (0/−1) at 5.96 eV.", "At a charge of +3, it has 8 O at 2.04 to 2.20 Å, where Y had 8 O at 2.31 to 2.44 Å. At a charge of +2, with one unpaired electron and 95% of the atoms' spin on one W, it has 8 O at 2.10 to 2.24 Å, where Y had 8 O at 2.31 to 2.44 Å. At a charge of +1, with two unpaired electrons and 92% of the atoms' spin on one W, it has 8 O at 2.18 to 2.30 Å, where Y had 8 O at 2.31 to 2.44 Å. At a charge of 0, with one unpaired electron and 92% of the atoms' spin on one W, it has 8 O at 2.24 to 2.36 Å, where Y had 8 O at 2.31 to 2.44 Å. At a charge of −1, it has 8 O at 2.25 to 2.65 Å, where Y had 8 O at 2.31 to 2.44 Å.", "At a charge of +2 the defect can capture an electron from the conduction-band bottom, which frees 3.20 eV. The atoms then move, by 1.6 amu^½ Å in mass-weighted distance, and give 1.20 eV to phonons, so the emission peaks at 1.99 eV. Of that relaxation, 0.42 eV is the correction for the cell's size, mostly for the ions' polarisation beyond it. The motion and its forces are only those within the cell. By the forces that set off that motion, the phonons' mean energy is 69 meV, and so the Huang–Rhys factor is 18. That makes the band 0.68 eV wide at half its height in the cold, and 0.73 eV at 300 K. The two states' parabolas cross 0.83 eV up, which is the classical barrier to capture without light. Any error in HSE06's gap passes into these energies. Stiff modes rule the phonons' mean energy, so the Huang–Rhys factor is a lower bound. This isn't the light of a transition within W's own d or f shells, which wasn't calculated. The electron is taken from its band's edge, though by this method it first traps itself in this crystal, by perhaps 0.25 eV, which would lower the zero-phonon line by as much. In our tests in GaN, this method's emission peaks were 0.15 to 0.9 eV too low.", "O₂ is taken as no richer than at 1000 K and 1 bar, and all else is at 0 K. With the Fermi level less than 2.25 eV above the valence-band top its energy is below zero, so it would form until it had pushed the Fermi level back.", "The size correction reaches 1.7 eV in the first supercell, so the energy at a charge of +3 is less sure. The level (0/−1) lies inside r²SCAN's own conduction band, and would leave the gap if it moved with that edge to HSE06's. By this method, the last electron at a charge of −1 is bound hardly more deeply, if at all, than one that traps itself in the perfect crystal, which gains perhaps 0.25 eV with its self-interaction avoided. So it may belong or pass to the host, and that charge may not be stable. Each charge's spin was chosen at a k-point that splits degenerate levels, and in PBEsol unless another came close there, so a higher one may be the true one. Only the nearest neighbours are listed, so longer bonds may be left out. HSE06 often makes so wide a gap too narrow, by a few tenths of an eV or, in the widest, by over 2 eV, so levels may lie further from one edge or both than is given, and one just inside the true gap may be missed. The edges' error also passes into the formation energies of charged states, and of those with a shallow or localised carrier."]}, "run_times": {"this_property": ["Our DFT code, r²SCAN single point (80 atoms, 3×3×3 k-mesh): 9 s on 16 vCPUs (AMD EPYC).", "Our DFT code, r²SCAN single point, 6 runs (80 atoms, 1 k-point): from 14 s to 69 s (spin-polarised, charged cell) on 4 vCPUs (Intel Xeon), summing to 3.3 min.", "Our DFT code, HSE06 single point with band energies (80 atoms, 2×2×2 k-mesh, bands at 1 k-point): 2.5 min on 32 vCPUs (AMD EPYC).", "Our DFT code, r²SCAN single point with band energies (80 atoms, 3×3×3 k-mesh, bands at 4 k-points): 14 s on 16 vCPUs (AMD EPYC).", "Our DFT code, r²SCAN DFPT Γ-point phonons, permittivity and Born charges with their ground state (80 atoms, 3×3×3 k-mesh, further k-points of its own for the field's response): 4.8 min on 16 vCPUs (AMD EPYC).", "pydefect, finite-size charge corrections, 29 runs: 1 to 4 s each on 4 vCPUs, summing to 67 s.", "Its runs, timed or not, include those on the perfect crystal, and any on an element, but not those behind its hull of competing phases."]}}